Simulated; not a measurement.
{"formula": "MgCr3(SO4)6", "space_group": "R3", "property": "magnetic ground state among collinear orders", "method": {"name": "r²SCAN+U (U = 1 eV on Cr)", "program": "dft", "known_error": "On oxides and halides with a U in our tests, it told rightly whether a magnet has a net moment or is an antiferromagnet in 158 of 184, missed measured ordered moments by 0.3 μB on average, and gave an order to 10 of 11 that really have none. Its competing phases and elements may have used one too. Put on one zero, their energies agreed within 0.13 meV per atom in nine of ten, but about one magnetic run in fifty ended in another state."}, "notes": ["The moments are spins alone, and a site's is that within a sphere whose radius is about 0.4 of its atom's shortest bond.", "A label such as Cr1 counts that element's sites, in the structure's order.", "In our tests on oxides, the gap in r²SCAN with a U missed measured ones by 0.5 eV on average, and was about as often too wide as too narrow."], "caution": "Some of these results are doubtful; see the notes after them.", "structure": {"cell": {"a": 8.126, "c": 22.241}, "sites": [["Mg", "3a", 0, 0, 0.0002], ["Cr", "3a", 0, 0, 0.2055], ["Cr", "3a", 0, 0, 0.5108], ["Cr", "3a", 0, 0, 0.7138], ["S", "9b", 0.0422, 0.6683, 0.7758], ["S", "9b", 0.0459, 0.3746, 0.2734], ["O", "9b", 0.021, 0.8056, 0.053], ["O", "9b", 0.039, 0.2155, 0.9448], ["O", "9b", 0.082, 0.2182, 0.5604], ["O", "9b", 0.0983, 0.2317, 0.2563], ["O", "9b", 0.1405, 0.459, 0.331], ["O", "9b", 0.1664, 0.7075, 0.4361], ["O", "9b", 0.1902, 0.7531, 0.8232], ["O", "9b", 0.1913, 0.7484, 0.1288]], "relaxed_in": "r²SCAN+U (U = 1 eV on Cr)", "starting_structure": "a calculated one from the Materials Project"}, "values": {"magnetic_order": "ferromagnetic", "kind_of_order_is_decided_in_this_method": true, "net_moment_μB_per_formula_unit": 8.0, "magnetisation_T": 0.22, "site_moments_μB": {"Cr1": 2.42, "Cr2": 1.94, "Cr3": 2.41}, "list_of_orders": [{"order": "parallel spins", "energy_meV_per_magnetic_atom": 0}, {"order": "spins opposed in none of the Cr2–Cr3 pairs at 4.52 Å, 1/3 of the Cr1–Cr2 pairs at 4.73 Å, 1/3 of the Cr2–Cr3 pairs at 5.51 Å and 1/3 of the Cr1–Cr3 pairs at 5.87 Å", "energy_meV_per_magnetic_atom": 3.5}, {"order": "spins opposed in none of the Cr2–Cr3 pairs at 4.52 Å, 1/3 of the Cr1–Cr2 pairs at 4.73 Å, 1/3 of the Cr2–Cr3 pairs at 5.51 Å and 2/3 of the Cr1–Cr3 pairs at 5.87 Å", "energy_meV_per_magnetic_atom": 4.1}, {"order": "spins opposed in all of the Cr2–Cr3 pairs at 4.52 Å, none of the Cr1–Cr2 pairs at 4.73 Å, none of the Cr2–Cr3 pairs at 5.51 Å and none of the Cr1–Cr3 pairs at 5.87 Å", "energy_meV_per_magnetic_atom": 12.1}]}, "ground_state": {"method": "r²SCAN+U", "program": "dft", "energy_above_hull_meV_per_atom": 13}, "notes_on_the_results": {"notes": ["By their coarse meshes of k-points, the list's energies can be several meV off.", "This is the lowest state found from 23 collinear starts. The list's distances and energies, per Cr, are from rougher runs with fewer k-points, on the structure relaxed from parallel spins. An order that turns over less often, as with two layers up and two down, lies closer to parallel spins, at +3.5 meV per Cr in the rougher runs, but isn't counted as the best other state. The list leaves out further states, from +4.2 up.", "The electrons with a U may settle in several states, and this is the lowest that a search found in this cell."]}}